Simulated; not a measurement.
{"formula": "Rh2Al5", "space_group": "P6_3/mmc", "property": "orbital make-up of the electronic states", "method": {"name": "r²SCAN, with Löwdin's projections of the states", "program": "our DFT code", "known_error": "In our tests on 61 crystals, our DFT code and VASP agreed within 0.05 eV on a centre and 1 point on a share nine times in ten, but another choice of orbitals often changes a share by 10 to 60% of itself, and typically moves a centre by 0.1 eV, or by 0.3 for an early metal's d and 0.7 for a metal's p."}, "notes": ["Our DFT code projects the states on free atoms' orbitals, made orthogonal by Löwdin's method, and our own script averages over energy, so counts and shares are approximate.", "A shell's centre is the mean energy of the middle 80% of its filled states, over all its element's atoms, and its marks are the means around their 10% and 90% points. Its count includes its share of the bonds, so a formally empty shell has one too.", "Energies are from the Fermi level, and states are counted down to −12 eV, or −17 for Al 3p. A shell may have gaps between its marks, so its centre is a mean and needn't be a level. Weight in a distant band can pull a mark far out, and the centre too.", "Densities of states are of both spins, and are converged to about 5%, except beside narrow peaks and in dips. Those at the Fermi level are averaged over about 0.1 eV, so beside a steep edge they take in its tail.", "The rest of the states lies in shells that aren't named, such as most elements' outer s, or in no orbital, as between the atoms. Most metals' empty p shells aren't projected on, so their neighbours' counts and shares take in part of that weight."], "structure": {"cell": {"a": 7.898, "c": 7.837}, "sites": [["Rh", "2c", "1/3", "2/3", 0.25], ["Rh", "6h", 0.8702, 0.7404, 0.25], ["Al", "2a", 0, 0, 0], ["Al", "6h", 0.5282, 0.0564, 0.25], ["Al", "12k", 0.192, 0.384, 0.0596]], "relaxed_in": "r²SCAN", "starting_structure": "a calculated one from the Materials Project"}, "values": {"filled_shells": {"Rh 4d": {"electrons_per_atom": 8.5, "centre_eV": -3.56, "lower_mark_eV": -5.5, "upper_mark_eV": -1.8}, "Al 3p": {"electrons_per_atom": 2.1, "centre_eV": -4.28, "lower_mark_eV": -8.4, "upper_mark_eV": -0.9}}, "states_at_the_fermi_level_per_eV_per_atom": 0.085, "mean_states_per_eV_per_atom_in_ranges_from_the_fermi_level": {"−1.5 to 0 eV": 0.33, "−0.3 to 0 eV": 0.11, "0 to 0.3 eV": 0.083, "0 to 1.5 eV": 0.25}, "shares_at_the_fermi_level_percent": {"Al 3p": 56, "Rh 4d": 28, "the rest": 16}, "states_at_the_fermi_level_per_eV_per_atom_of_its_element": {"Rh 4d": 0.084, "Al 3p": 0.066}}, "ground_state": {"method": "r²SCAN", "program": "our DFT code", "energy_above_hull_meV_per_atom": 0, "magnetic_order": "none"}, "notes_on_the_results": {"notes": ["Within 1.5 eV of the Fermi level the density of states, per eV and atom and averaged over about 0.1 eV, is highest (0.55) at −0.75 eV. It stays above half of that from −0.97 to −0.38 eV. Within 1.5 eV of the Fermi level it is lowest (0.082) at +0.10 eV."]}, "run_times": {"this_property": ["Our DFT code, r²SCAN single point with density of states (28 atoms, 5×5×5 k-mesh, 900-point k-mesh for the density of states): 33 s on 16 vCPUs (Intel Xeon)."]}}